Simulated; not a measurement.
{"formula": "Ba2Pt3O8", "space_group": "C2/m", "property": "electric field gradients and quadrupole couplings", "method": {"name": "r²SCAN", "program": "dft", "known_error": "In our tests on 74 crystals, 83 quadrupole couplings of various elements lay typically 10% from the measured ones, and within 25% four times in five, though small ones can be far off."}, "notes": ["The gradients are for atoms at rest. Vzz is the tensor's principal value of largest size. A coupling is the size of eQVzz/h, for the isotope's tabulated quadrupole moment Q (Stone, IAEA, INDC(NDS)-0833, 2021). A site's number counts its element's sites in the structure's order.", "Spin–orbit coupling is left out, which can move the gradients at and beside Pt. In our tests it moved some heavy elements' by next to nothing, and Bi's in Bi₂Se₃ by over half.", "The remaining notes are on the crystal's structure and ground state.", "In our tests on compounds of Rh, Ir, Pd, Pt or Au with oxygen or a halogen, the gap in r²SCAN was typically 30 to 50% narrower than HSE06's, which may itself be too wide."], "caution": "Some of these results are doubtful; see the notes after them.", "values": {"sites": {"Ba": {"Vzz_1e21_V_per_m2": -21.8, "asymmetry": 0.23, "isotope": "137Ba", "quadrupole_coupling_size_MHz": 124, "highest_NQR_line_MHz": 62.6}, "Pt1": {"Vzz_1e21_V_per_m2": null}, "Pt2": {"Vzz_1e21_V_per_m2": null}, "O1": {"Vzz_1e21_V_per_m2": -7.58, "asymmetry": 0.26, "Vzz_axis": "at 67° to its shortest bond (to Pt)", "isotope": "17O", "quadrupole_coupling_size_MHz": 4.69, "highest_NQR_line_MHz": 1.39}, "O2": {"Vzz_1e21_V_per_m2": -16.1, "asymmetry": 0.57, "Vzz_axis": "at 86° to its shortest bond (to Pt)", "isotope": "17O", "quadrupole_coupling_size_MHz": 9.94, "highest_NQR_line_MHz": 2.82}, "O3": {"Vzz_1e21_V_per_m2": -14.0, "asymmetry": 0.58, "Vzz_axis": "at 85° to its shortest bond (to Pt)", "isotope": "17O", "quadrupole_coupling_size_MHz": 8.7, "highest_NQR_line_MHz": 2.47}}}, "structure": {"cell": {"a": 12.284, "b": 6.353, "c": 5.442, "beta": 109.95}, "sites": [["Ba", "4i", 0.2812, 0, 0.8282], ["Pt", "2a", 0, 0, 0], ["Pt", "4h", 0, 0.2519, 0.5], ["O", "4i", 0.0845, 0, 0.3973], ["O", "4i", 0.4086, 0, 0.5499], ["O", "8j", 0.0927, 0.2213, 0.8863]], "relaxed_in": "r²SCAN", "starting_structure": "a calculated one from the Alexandria database"}, "ground_state": {"method": "r²SCAN", "program": "dft", "energy_above_hull_meV_per_atom": 36, "magnetic_order": "none"}, "notes_on_the_results": {"notes": ["In 10²¹ V/m², Vzz comes out as +26.5 (asymmetry 0.18) at Pt1 and −18.6 (asymmetry 0.42) at Pt2. That isn't given as a value, since it's what is left of large parts that cancel, on which our codes have disagreed.", "By Löwdin's projections, O1's p orbital along the axis of Vzz holds 1.74 electrons, and the two across it 1.58 each on average; O2's p orbital along the axis of Vzz holds 1.88 electrons, and the two across it 1.50 each on average; O3's p orbital along the axis of Vzz holds 1.86 electrons, and the two across it 1.54 each on average. These counts move charge from anions to cations, so they compare only between sites with like neighbours, and to about 0.03 electron. In our tests such counts followed large changes of a gradient, but not always those of about 10%.", "The remaining notes are on the crystal's structure and ground state.", "Learned potentials relaxed some other structures of this formula and put them higher, and DFT didn't calculate them, so one may still be lower."]}, "run_times": {"this_property": ["r²SCAN single point with electric field gradients (13 atoms, 192 k-points): 19 s on 4 vCPUs (AMD EPYC).", "r²SCAN single point (13 atoms, 192 k-points): 27 s on 4 vCPUs (AMD EPYC).", "Together these used 3.1 vCPU-minutes."]}}